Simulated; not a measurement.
{"case": "Te in place of Si at the interface of C49-TiSi₂(131) on Si(111)", "method": "The results below are calculated by density functional theory, and not measured. Each follows the name of its functional. The learned potential PET-MAD relaxed 298 starting structures. From its lowest, undistorted sites and displacements of the best, r²SCAN in our DFT code (PAW, 500 eV, Gaussian smearing of 0.1 eV) relaxed 25 to 0.02 eV/Å on a shifted 3×2 k-mesh, and gave the listed sites' values on 6×4. The slab has a dipole correction. Its two ends are held, at the distance that PET-MAD's relaxation or else the clean cell gave, unless r²SCAN's stress across it was over 0.3 GPa and so reset that. HSE06, also in our DFT code, ran on the whole cell at r²SCAN's structures. Its value is its difference from r²SCAN on 3×2, added to r²SCAN's. Taking that on 2×2 instead moves the energies and shifts that are given by up to 0.02 eV. For 5 of HSE06's sites our DFT code warned that a state with a gap or unpaired electrons might lie lower, which wasn't pursued. Band edges are the bulk crystal's in the same functional, placed in the cell by the potential at its atoms. For the lower density, only each region's lowest site, and any undistorted rival of a distorted one, were relaxed again by r²SCAN in a wider cell, with spin where they had it and values on 3×3. The meshes leave a change of under about 0.03 eV between the densities unresolved. A site has spin only where a moment is given. Nothing has spin–orbit coupling.", "check_against_measurements": "This method failed its check against measurements: r²SCAN missed 14 segregation and partition energies at silicides and germanides by 0.46 eV (root mean square), against 0.28 eV for guessing zero, though nearly all of those rest on one study each and about half weren't at equilibrium. Its shifts at the lowest site missed 22 measured changes in the effective barrier, mostly at unknown densities of dopant, by 0.26 eV, against 0.29 eV for guessing no change, and had the right sign for only 11 of the 15 that were 0.1 eV or more. No measurement tested the segregation energy from the semiconductor's interior, which site is lowest, the barriers themselves, or any value in HSE06 or at the lower density.", "numerical_checks": "In 24 cases at contacts, r²SCAN single points in VASP came within 0.08 eV of our DFT code's for one segregation energy each and any shift, and a finer k-mesh moved those by up to 0.04 eV. A longer search found no lower site for that energy but for a form of Se in Si that only a dense sheet can take. A slab thinner by a fifth moved four dopants' energies at one contact by up to 0.07 eV from the semiconductor's interior and 0.13 eV from the metal's.", "limits": "This is one ordered interface at 0 K, with one dopant atom in each cell. It has no steps, dislocations, vacancies, clusters or second phases, which can dominate a real sample, and nothing tests whether so much of the dopant would dissolve.", "interface": "Calculated figures here are r²SCAN's, unless another method is named. C49-TiSi₂ (space group Cmcm, with a = 3.53, b = 13.52 and c = 3.57 Å before straining) is laid with its (131) face on Si(111), and its [1 −1 2] direction along the semiconductor's [1 0 −1]. The semiconductor has r²SCAN's own lattice, and the contact is strained to fit it, by −1.8% along that direction and +1.1% across it, with a shear strain of 1.5%. This orientation was picked because it fits a small cell, and needn't be the one in which a real film grows. The Si ends in a plane of 6 Si. The next plane has 8 Si and 4 Ti, and the one over it 8 Si and 4 Ti. The bonds from the semiconductor to the contact, up to 1.2 times the sum of the covalent radii, are 4 Si–Ti of 2.55 to 3.00 Å and 4 Si–Si of 2.40 to 2.53 Å. The slab has 29 Å of the semiconductor under 16 Å of the contact. The contact's far face is held on the strained crystal's sites, and is bare. Hydrogen closes every bond of the semiconductor's far face. The learned potential PET-MAD searched over where each crystal ends and how the two lie, with single atoms of Ti and Si added or removed, and r²SCAN relaxed 10 of its lowest structures. The lowest of those was taken. Short anneals with that potential then found no lower arrangement of the same atoms. The search may have missed a lower structure, and kept only abrupt ones, so any mixing or further reaction of the two crystals is left out. The structure wasn't compared with a measured one.", "definitions": "The segregation energy is that of the cell with Te on the lowest site found at the interface, less that with it on the lowest found in one side's interior, both in place of Si. It is negative where the dopant prefers the interface, which reaches from about 4.7 Å under the boundary to 4.5 Å over it. The boundary is the height at which Si, below, meets C49-TiSi₂. The energies in sites count from that lowest site at the interface. Every cell is neutral and has one dopant, so in an interior too the dopants form a sheet. Its carriers can pass to the other side, 1 to 2 nm away, so that reference isn't a bulk crystal's at a set Fermi level. The shift is the doped cell's barrier for electrons less the clean cell's, from the electrostatic potential at the deep atoms of each side, so that it includes any band bending in the first 1 to 2 nm. The barrier for holes changes by as much the other way. A barrier lies between the Fermi level and a band edge of bulk Si, and is negative where the Fermi level is in that band. Te was also tried in place of Ti or as an interstitial, with DFT only where the potential put that near the lowest. Sites that replace different atoms are compared at the chemical potentials that the crystals Si and TiSi₂ set.", "warnings": ["Some of these results are doubtful; see the notes after them."], "dopant_density_in_1e14_per_cm2": 1.3, "segregation_energy_eV": {"from the interior of Si": {"r2SCAN": -2.15, "HSE06": -2.29}, "from the interior of C49-TiSi₂": {"r2SCAN": -2.33, "HSE06": -2.35}}, "electron_barrier_shift_eV": {"r2SCAN": -0.37, "HSE06": -0.47}, "lowest_site_at_the_interface": {"relaxed_in": "r2SCAN", "place": "the first atomic layer of Si", "sort": "in place of Si", "height_over_the_boundary_A": -1.4, "neighbours": "3 Si at 2.59 to 2.61 Å and 1 Ti at 2.71 Å", "replaces_atom": 122}, "partition_energy_eV": {"inside C49-TiSi₂ less inside Si": {"r2SCAN": 0.19, "HSE06": 0.06}}, "barriers_eV": {"r2SCAN": {"clean": {"for electrons": 0.68, "for holes": 0.1}, "doped": {"for electrons": 0.31, "for holes": 0.47}}, "HSE06": {"clean": {"for electrons": 0.89, "for holes": 0.26}, "doped": {"for electrons": 0.42, "for holes": 0.73}}}, "at_a_lower_density_in_r2SCAN": {"dopant_density_in_1e14_per_cm2": 0.65, "segregation_energy_eV": {"from the interior of Si": -2.23, "from the interior of C49-TiSi₂": -2.36}, "electron_barrier_shift_eV": -0.17, "neighbours_at_the_interface": "3 Si at 2.60 to 2.61 Å and 1 Ti at 2.70 Å"}, "sites": [{"relaxed_in": "r2SCAN", "place": "the interior of Si", "sort": "in place of Si", "height_over_the_boundary_A": -14.6, "neighbours": "4 Si at 2.62 to 2.76 Å", "replaces_atom": 52, "counts_as_the_interface": false, "energy_eV": {"r2SCAN": 2.15, "HSE06": 2.29}, "raises_the_upper_ends_levels_against_the_lowers_by_eV": {"r2SCAN": 0.74}}, {"relaxed_in": "r2SCAN", "place": "the sixth atomic layer of Si", "sort": "in place of Si", "height_over_the_boundary_A": -8.3, "neighbours": "4 Si at 2.63 to 2.70 Å", "replaces_atom": 56, "counts_as_the_interface": false, "energy_eV": {"r2SCAN": 1.89}, "raises_the_upper_ends_levels_against_the_lowers_by_eV": {"r2SCAN": 0.69}}, {"relaxed_in": "r2SCAN", "place": "the third atomic layer of Si", "sort": "in place of Si", "height_over_the_boundary_A": -4.2, "neighbours": "3 Si at 2.60 to 2.61 Å", "replaces_atom": 124, "largest_move_of_another_atom_A": 1.0, "counts_as_the_interface": true, "energy_eV": {"r2SCAN": 0.37, "HSE06": 0.4}, "electron_barrier_shift_eV": {"r2SCAN": -0.66, "HSE06": -0.86}}, {"relaxed_in": "r2SCAN", "place": "the first atomic layer of Si", "sort": "in place of Si", "height_over_the_boundary_A": -1.4, "neighbours": "3 Si at 2.59 to 2.61 Å and 1 Ti at 2.71 Å", "replaces_atom": 122, "counts_as_the_interface": true, "energy_eV": {"r2SCAN": 0.0, "HSE06": 0.0}, "electron_barrier_shift_eV": {"r2SCAN": -0.37, "HSE06": -0.47}}, {"relaxed_in": "r2SCAN", "place": "the first atomic layer of Si", "sort": "in place of Si", "height_over_the_boundary_A": -1.3, "neighbours": "3 Si at 2.58 to 2.69 Å and 1 Ti at 2.87 Å", "replaces_atom": 110, "counts_as_the_interface": true, "energy_eV": {"r2SCAN": 0.35}, "electron_barrier_shift_eV": {"r2SCAN": -0.28}}, {"relaxed_in": "r2SCAN", "place": "the first atomic layer of Si", "sort": "in place of Si", "height_over_the_boundary_A": -1.3, "neighbours": "3 Si at 2.59 to 2.64 Å and 1 Ti at 2.80 Å", "replaces_atom": 126, "counts_as_the_interface": true, "energy_eV": {"r2SCAN": 0.04, "HSE06": 0.04}, "electron_barrier_shift_eV": {"r2SCAN": -0.35, "HSE06": -0.46}}, {"relaxed_in": "r2SCAN", "place": "the first atomic layer of C49-TiSi₂", "sort": "in place of Si", "height_over_the_boundary_A": 1.0, "neighbours": "3 Ti at 2.67 to 2.85 Å and 3 Si at 2.71 to 2.82 Å", "replaces_atom": 132, "counts_as_the_interface": true, "energy_eV": {"r2SCAN": 0.36}, "electron_barrier_shift_eV": {"r2SCAN": -0.02}}, {"relaxed_in": "r2SCAN", "place": "the interior of C49-TiSi₂", "sort": "in place of Si", "height_over_the_boundary_A": 7.8, "neighbours": "4 Ti at 2.66 to 2.73 Å and 4 Si at 2.68 to 2.73 Å", "replaces_atom": 198, "counts_as_the_interface": false, "energy_eV": {"r2SCAN": 2.33, "HSE06": 2.35}}], "change_in_an_electrons_potential_energy": {"about": "In r²SCAN, with the dopant on that lowest site: the median over the other atoms in slices of 4 Å, against the deep atoms of Si.", "height_over_the_boundary_A": [-30, -26, -21, -17, -14, -10, -6, -2, 2, 7, 10, 13, 17], "eV": [0.0, 0.0, 0.0, 0.0, 0.0, -0.01, -0.03, 0.1, 0.35, 0.37, 0.37, 0.37, 0.37]}, "structures": {"about": "Cartesian positions in Å, both relaxed in r²SCAN. The doped one has the lowest site at the interface, and began from PET-MAD's relaxed structure. Atoms count from 1.", "cell": [[-7.6993, 0.0, 0.0], [1.9248, -10.0016, 0.0], [0.0, 0.0, 61.5552]], "boundary_z": 38.29, "held_atoms": [1, 2, 8, 9, 15, 16, 22, 23, 29, 30, 36, 37, 43, 44, 45, 46, 47, 48, 187, 188, 189, 190, 191, 192, 217, 218, 219, 220, 221, 222], "clean": ["Si -0.001 -6.665 7.995", "Si -5.775 -5.553 8.755", "Si -5.774 -5.554 11.109", "Si -3.849 -4.443 11.895", "Si -3.848 -4.443 14.252", "Si -1.923 -3.332 15.037", "Si -1.922 -3.332 17.394", "Si -1.926 -3.331 7.995", "Si -0.001 -2.219 8.755", "Si 0.000 -2.220 11.109", "Si -5.774 -1.109 11.895", "Si -5.773 -1.109 14.251", "Si -1.923 -10.000 15.037", "Si -1.922 -10.000 17.394", "Si -3.851 -6.665 7.995", "Si -1.926 -5.553 8.755", "Si -1.924 -5.554 11.109", "Si 0.000 -4.443 11.895", "Si 0.002 -4.443 14.251", "Si -5.773 -3.332 15.037", "Si -5.772 -3.332 17.393", "Si -5.775 -3.331 7.995", "Si -3.851 -2.219 8.755", "Si -3.849 -2.220 11.109", "Si -1.924 -1.109 11.896", "Si -1.923 -1.109 14.252", "Si 1.927 -10.000 15.038", "Si 1.928 -10.000 17.395", "Si 1.924 -9.998 7.995", "Si -3.851 -8.887 8.755", "Si -3.849 -8.888 11.109", "Si -1.924 -7.777 11.895", "Si -1.923 -7.777 14.251", "Si 0.002 -6.666 15.036", "Si 0.003 -6.666 17.393", "Si -1.926 -9.999 7.995", "Si -0.001 -8.887 8.755", "Si 0.000 -8.888 11.109", "Si -5.774 -7.777 11.895", "Si -5.773 -7.777 14.251", "Si -3.848 -6.666 15.037", "Si -3.846 -6.667 17.394", "H -0.001 -6.665 6.500", "H -1.926 -3.330 6.500", "H -3.851 -6.664 6.500", "H -5.775 -3.331 6.500", "H 1.924 -9.999 6.500", "H -1.926 -9.999 6.500", "Si 0.003 -2.222 18.180", "Si 0.004 -2.222 20.537", "Si -5.770 -1.111 21.324", "Si -5.769 -1.111 23.682", "Si -1.919 -10.001 24.466", "Si -1.918 -10.001 26.824", "Si 0.006 -8.893 27.618", "Si 0.006 -8.895 29.979", "Si -5.766 -7.783 30.764", "Si 0.003 -8.889 18.179", "Si 0.004 -8.889 20.536", "Si -5.770 -7.778 21.322", "Si -5.769 -7.778 23.679", "Si -3.845 -6.667 24.466", "Si -3.845 -6.666 26.824", "Si -1.918 -5.554 27.604", "Si -1.917 -5.554 29.959", "Si 0.003 -4.439 30.752", "Si -3.847 -2.221 18.179", "Si -3.846 -2.222 20.535", "Si -1.921 -1.110 21.320", "Si -1.921 -1.111 23.676", "Si 1.928 -10.001 24.462", "Si 0.002 0.000 26.818", "Si -3.848 -8.892 27.601", "Si -3.850 -8.894 29.955", "Si -1.931 -7.778 30.735", "Si -3.846 -8.889 18.181", "Si -3.845 -8.889 20.538", "Si -1.920 -7.778 21.325", "Si -1.919 -7.777 23.683", "Si 0.008 -6.668 24.471", "Si 0.010 -6.669 26.831", "Si -5.766 -5.555 27.622", "Si -5.763 -5.555 29.986", "Si -3.830 -4.438 30.761", "Si -5.772 -5.556 18.177", "Si -5.770 -5.556 20.534", "Si -3.846 -4.445 21.318", "Si -3.845 -4.446 23.674", "Si -1.920 -3.335 24.456", "Si -1.918 -3.336 26.809", "Si 0.006 -2.226 27.592", "Si 0.007 -2.228 29.944", "Si -5.767 -1.122 30.720", "Si -1.921 -5.556 18.179", "Si -1.920 -5.556 20.536", "Si 0.005 -4.446 21.322", "Si 0.007 -4.447 23.679", "Si -5.767 -3.336 24.465", "Si -5.764 -3.336 26.822", "Si -3.837 -2.224 27.603", "Si -3.831 -2.224 29.959", "Si -1.905 -1.123 30.758", "Si -5.770 -7.788 33.127", "Si -3.854 -6.652 33.906", "Si -3.903 -6.689 36.279", "Si -1.950 -5.575 37.093", "Si 0.007 -4.444 33.115", "Si -5.755 -3.335 33.877", "Si -5.786 -3.346 36.238", "Si -3.890 -2.171 37.053", "Si -1.944 -7.780 33.085", "Si -0.020 -6.675 33.853", "Si -0.060 -6.722 36.193", "Si -5.875 -5.585 37.029", "Si -3.820 -4.435 33.125", "Si -1.897 -3.330 33.957", "Si -1.914 -3.309 36.369", "Si 0.056 -2.227 37.164", "Si -5.761 -1.123 33.068", "Si -3.840 -0.012 33.831", "Si -1.936 -9.962 36.165", "Si 0.005 -8.922 37.032", "Si -1.889 -1.117 33.121", "Si -7.656 -0.017 33.910", "Si -5.737 -10.000 36.276", "Si -3.818 -8.893 37.139", "Ti -4.142 -3.458 39.735", "Ti -1.058 -4.261 39.444", "Si -1.122 -6.907 39.541", "Si -4.159 -0.917 39.177", "Si -7.187 -0.156 39.555", "Si -5.681 -7.701 39.475", "Ti -3.443 -0.877 41.830", "Ti -0.305 -1.618 41.628", "Si -0.267 -4.184 41.858", "Si -1.468 -8.237 41.564", "Si -4.550 -7.464 41.687", "Si -5.000 -4.961 41.648", "Ti -0.816 -8.171 44.042", "Ti -5.354 -8.921 43.821", "Si -7.282 -1.511 44.077", "Si -0.793 -5.581 43.731", "Si -3.837 -4.792 43.884", "Si -4.284 -2.286 43.886", "Ti -3.200 -8.528 39.697", "Ti -0.054 -9.269 39.560", "Si -1.963 -1.842 39.566", "Si -3.261 -5.883 39.238", "Si -6.224 -5.092 39.356", "Si -6.692 -2.617 39.425", "Ti -2.472 -5.838 41.818", "Ti 0.650 -6.588 41.524", "Si 0.732 -9.174 41.886", "Si -2.423 -3.238 41.534", "Si -5.503 -2.484 41.699", "Si -4.032 -9.973 41.696", "Ti -1.771 -3.172 44.031", "Ti -6.324 -3.931 43.807", "Si -6.328 -6.514 44.047", "Si -1.753 -0.569 43.748", "Si -2.860 -9.793 43.906", "Si -3.324 -7.278 43.886", "Ti -0.106 -5.492 46.222", "Ti -4.654 -6.237 45.981", "Si -4.651 -8.826 46.272", "Si -0.095 -2.902 45.944", "Si -3.111 -2.116 46.107", "Si -1.643 -9.608 46.103", "Ti -7.094 -2.808 48.412", "Ti -3.942 -3.558 48.177", "Si -3.953 -6.146 48.459", "Si -7.087 -0.218 48.140", "Si -0.476 -9.437 48.313", "Si -0.933 -6.926 48.299", "Ti -6.388 -0.124 50.606", "Ti -3.233 -0.875 50.372", "Si -3.256 -3.481 50.661", "Si -4.458 -7.541 50.327", "Si 0.238 -6.755 50.512", "Si -0.220 -4.249 50.505", "Ti -3.743 -7.435 52.744", "Ti -0.620 -8.188 52.558", "Si -2.566 -0.768 52.875", "Si -3.807 -4.862 52.582", "Si -6.751 -4.078 52.733", "Si -7.208 -1.564 52.727", "Ti -3.010 -4.772 55.021", "Ti 0.145 -5.531 54.774", "Si 0.137 -8.117 55.055", "Si -3.002 -2.185 54.740", "Si -6.012 -1.404 54.901", "Si -4.552 -8.899 54.894", "Ti -1.063 -0.485 46.234", "Ti -5.611 -1.239 45.992", "Si -5.621 -3.829 46.265", "Si 0.877 -7.897 45.940", "Si -2.152 -7.116 46.106", "Si -2.609 -4.609 46.092", "Ti -6.131 -7.806 48.413", "Ti -2.978 -8.558 48.180", "Si -4.915 -1.146 48.461", "Si -6.128 -5.220 48.137", "Si -1.442 -4.439 48.309", "Si -1.895 -1.930 48.301", "Ti -5.425 -5.124 50.606", "Ti -2.271 -5.876 50.370", "Si -2.294 -8.483 50.660", "Si -5.421 -2.540 50.328", "Si -0.726 -1.754 50.511", "Si 0.745 -9.249 50.508", "Ti -4.705 -2.434 52.746", "Ti -1.583 -3.188 52.560", "Si -1.603 -5.770 52.873", "Si -2.844 -9.862 52.582", "Si -5.788 -9.079 52.732", "Si -6.245 -6.565 52.726", "Ti -2.047 -9.773 55.021", "Ti -0.817 -0.530 54.774", "Si -0.825 -3.116 55.055", "Si -2.040 -7.186 54.740", "Si -5.050 -6.405 54.901", "Si -5.515 -3.898 54.894"], "doped": ["Si -0.001 -6.665 7.892", "Si -5.775 -5.553 8.652", "Si -5.774 -5.552 11.006", "Si -3.849 -4.440 11.791", "Si -3.849 -4.439 14.147", "Si -1.924 -3.328 14.932", "Si -1.923 -3.327 17.288", "Si -1.926 -3.331 7.892", "Si -0.001 -2.219 8.652", "Si 0.000 -2.218 11.005", "Si -5.775 -1.106 11.791", "Si -5.774 -1.105 14.146", "Si -1.924 -9.996 14.931", "Si -1.923 -9.994 17.288", "Si -3.851 -6.665 7.892", "Si -1.926 -5.553 8.651", "Si -1.925 -5.551 11.005", "Si 0.000 -4.440 11.791", "Si 0.001 -4.439 14.146", "Si -5.774 -3.328 14.931", "Si -5.773 -3.327 17.287", "Si -5.775 -3.331 7.892", "Si -3.851 -2.219 8.652", "Si -3.850 -2.218 11.006", "Si -1.925 -1.106 11.791", "Si -1.924 -1.105 14.147", "Si 1.926 -9.996 14.932", "Si 1.927 -9.994 17.289", "Si 1.924 -9.998 7.892", "Si -3.851 -8.887 8.651", "Si -3.850 -8.885 11.005", "Si -1.925 -7.774 11.790", "Si -1.924 -7.773 14.145", "Si 0.001 -6.662 14.930", "Si 0.001 -6.661 17.286", "Si -1.926 -9.999 7.892", "Si -0.001 -8.887 8.651", "Si 0.000 -8.885 11.005", "Si -5.774 -7.774 11.791", "Si -5.774 -7.773 14.146", "Si -3.849 -6.662 14.931", "Si -3.848 -6.661 17.287", "H -0.001 -6.665 6.397", "H -1.926 -3.330 6.397", "H -3.851 -6.664 6.397", "H -5.775 -3.331 6.397", "H 1.924 -9.999 6.397", "H -1.926 -9.999 6.397", "Si 0.002 -2.216 18.074", "Si 0.003 -2.214 20.430", "Si -5.772 -1.103 21.217", "Si -5.771 -1.101 23.574", "Si -1.920 -9.991 24.358", "Si -1.919 -9.989 26.716", "Si 0.005 -8.880 27.510", "Si 0.005 -8.878 29.873", "Si -5.766 -7.768 30.656", "Si 0.001 -8.883 18.072", "Si 0.002 -8.881 20.429", "Si -5.773 -7.770 21.214", "Si -5.772 -7.768 23.570", "Si -3.848 -6.657 24.356", "Si -3.848 -6.655 26.714", "Si -1.922 -5.543 27.495", "Si -1.923 -5.539 29.850", "Si -0.002 -4.426 30.640", "Si -3.849 -2.215 18.072", "Si -3.848 -2.214 20.428", "Si -1.923 -1.102 21.212", "Si -1.923 -1.101 23.567", "Si 1.926 -9.991 24.353", "Si 0.000 0.012 26.709", "Si -3.849 -8.879 27.491", "Si -3.851 -8.881 29.845", "Si -1.933 -7.762 30.627", "Si -3.848 -8.883 18.074", "Si -3.847 -8.882 20.431", "Si -1.922 -7.770 21.217", "Si -1.921 -7.768 23.575", "Si 0.005 -6.658 24.363", "Si 0.007 -6.656 26.723", "Si -5.768 -5.544 27.514", "Si -5.764 -5.539 29.878", "Si -3.835 -4.424 30.660", "Si -5.773 -5.550 18.070", "Si -5.772 -5.549 20.426", "Si -3.848 -4.438 21.210", "Si -3.847 -4.437 23.565", "Si -1.922 -3.326 24.344", "Si -1.921 -3.327 26.696", "Si 0.000 -2.215 27.476", "Si -0.001 -2.218 29.825", "Si -5.773 -1.116 30.590", "Si -1.923 -5.550 18.072", "Si -1.922 -5.548 20.429", "Si 0.004 -4.438 21.214", "Si 0.006 -4.437 23.570", "Si -5.769 -3.326 24.356", "Si -5.766 -3.325 26.714", "Si -3.837 -2.213 27.492", "Si -3.829 -2.213 29.847", "Si -1.905 -1.106 30.650", "Si -5.752 -7.761 33.019", "Si -3.851 -6.619 33.825", "Si -3.855 -6.638 36.195", "Si -1.955 -5.507 37.106", "Si -0.003 -4.415 33.000", "Si -5.767 -3.330 33.799", "Si -5.782 -3.345 36.166", "Si -3.888 -2.196 37.024", "Si -1.956 -7.752 32.979", "Si -0.014 -6.656 33.719", "Si -0.054 -6.474 36.047", "Si -5.821 -5.564 37.013", "Si -3.827 -4.411 33.023", "Si -1.907 -3.315 33.873", "Si -1.898 -3.274 36.279", "Si 0.068 -2.250 37.150", "Si -5.767 -1.135 32.931", "Si -3.853 -0.001 33.671", "Si -2.152 -10.084 35.979", "Te 0.003 -8.941 36.887", "Si -1.885 -1.114 33.016", "Si -7.641 0.000 33.775", "Si -5.506 -10.100 36.128", "Si -3.780 -8.809 37.133", "Ti -4.139 -3.486 39.732", "Ti -1.046 -4.299 39.472", "Si -1.131 -6.921 39.563", "Si -4.142 -0.935 39.162", "Si -7.191 -0.176 39.534", "Si -5.680 -7.710 39.509", "Ti -3.432 -0.883 41.837", "Ti -0.303 -1.635 41.608", "Si -0.262 -4.200 41.864", "Si -1.461 -8.268 41.555", "Si -4.548 -7.483 41.701", "Si -4.999 -4.973 41.661", "Ti -0.817 -8.185 44.044", "Ti -5.350 -8.940 43.821", "Si -7.281 -1.527 44.073", "Si -0.794 -5.597 43.734", "Si -3.834 -4.807 43.891", "Si -4.282 -2.298 43.890", "Ti -3.216 -8.542 39.689", "Ti -0.052 -9.306 39.569", "Si -1.970 -1.882 39.563", "Si -3.296 -5.914 39.256", "Si -6.212 -5.125 39.338", "Si -6.685 -2.648 39.424", "Ti -2.474 -5.858 41.818", "Ti 0.655 -6.601 41.528", "Si 0.740 -9.188 41.896", "Si -2.425 -3.258 41.542", "Si -5.495 -2.500 41.698", "Si -4.031 -9.989 41.690", "Ti -1.772 -3.184 44.033", "Ti -6.321 -3.943 43.810", "Si -6.326 -6.528 44.048", "Si -1.755 -0.586 43.755", "Si -2.859 -9.810 43.903", "Si -3.316 -7.297 43.889", "Ti -0.106 -5.504 46.225", "Ti -4.653 -6.252 45.982", "Si -4.649 -8.841 46.273", "Si -0.092 -2.914 45.945", "Si -3.111 -2.129 46.109", "Si -1.643 -9.622 46.102", "Ti -7.093 -2.820 48.413", "Ti -3.942 -3.570 48.178", "Si -3.952 -6.158 48.458", "Si -7.086 -0.229 48.141", "Si -0.475 -9.449 48.313", "Si -0.932 -6.937 48.300", "Ti -6.387 -0.132 50.607", "Ti -3.233 -0.885 50.372", "Si -3.255 -3.490 50.661", "Si -4.458 -7.549 50.327", "Si 0.239 -6.764 50.512", "Si -0.219 -4.257 50.507", "Ti -3.742 -7.439 52.745", "Ti -0.620 -8.193 52.559", "Si -2.565 -0.772 52.874", "Si -3.808 -4.867 52.584", "Si -6.749 -4.084 52.733", "Si -7.207 -1.569 52.727", "Ti -3.010 -4.772 55.021", "Ti 0.145 -5.531 54.774", "Si 0.137 -8.117 55.055", "Si -3.002 -2.185 54.740", "Si -6.012 -1.404 54.901", "Si -4.552 -8.899 54.894", "Ti -1.063 -0.500 46.234", "Ti -5.612 -1.252 45.992", "Si -5.618 -3.842 46.267", "Si 0.879 -7.911 45.940", "Si -2.150 -7.130 46.108", "Si -2.607 -4.622 46.094", "Ti -6.130 -7.816 48.412", "Ti -2.977 -8.571 48.182", "Si -4.914 -1.158 48.462", "Si -6.126 -5.231 48.138", "Si -1.440 -4.450 48.310", "Si -1.894 -1.941 48.303", "Ti -5.423 -5.133 50.606", "Ti -2.270 -5.886 50.370", "Si -2.294 -8.491 50.662", "Si -5.420 -2.548 50.330", "Si -0.724 -1.762 50.511", "Si 0.746 -9.257 50.508", "Ti -4.704 -2.439 52.746", "Ti -1.583 -3.193 52.560", "Si -1.602 -5.773 52.874", "Si -2.845 -9.868 52.583", "Si -5.787 -9.083 52.732", "Si -6.244 -6.571 52.726", "Ti -2.047 -9.773 55.021", "Ti -0.817 -0.530 54.774", "Si -0.825 -3.116 55.055", "Si -2.040 -7.186 54.740", "Si -5.050 -6.405 54.901", "Si -5.515 -3.898 54.894"]}, "notes_on_the_results": {"warnings": ["On some of the other sites r²SCAN's Fermi level reaches a band edge, which limits their shifts.", "In r²SCAN a site about halfway to the interior of Si differs from the like site there by −0.26 eV, so that reference depends on its depth or its neighbours."]}, "run_times": ["r²SCAN relaxation in our DFT code, 29 runs (222 atoms): 239 to 857 s each on 16 vCPUs (AMD EPYC).", "search of the dopant's sites with the learned potential PET-MAD (222 atoms): 868 s on 16 vCPUs (Intel Xeon).", "r²SCAN single point in our DFT code, 25 runs (222 atoms): 89 to 855 s each on 16 vCPUs (AMD EPYC, Intel Xeon).", "HSE06 single point in our DFT code, 12 runs (222 atoms): 238 to 427 s each on 32 vCPUs (AMD EPYC).", "r²SCAN relaxation in our DFT code, 4 runs (444 atoms): 441 to 752 s each on 32 vCPUs (AMD EPYC).", "r²SCAN single point in our DFT code, 4 runs (444 atoms): 325 to 715 s each on 32 vCPUs (AMD EPYC).", "r²SCAN band edges of a bulk crystal in our DFT code, 2 runs (2 atoms): 5 s each on 16 vCPUs (AMD EPYC).", "HSE06 single point in our DFT code (222 atoms): 676 s on 60 vCPUs (Intel Xeon).", "HSE06 band edges of a bulk crystal in our DFT code (2 atoms): 7 s on 16 vCPUs (AMD EPYC)."]}